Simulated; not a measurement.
{"formula": "Ca2Rh2Al3", "space_group": "C2/m", "property": "orbital make-up of the electronic states", "method": {"name": "r²SCAN, with Löwdin's projections of the states", "program": "our DFT code", "known_error": "In our tests on 61 crystals, our DFT code and VASP agreed within 0.05 eV on a centre and 1 point on a share nine times in ten, but another choice of orbitals often changes a share by 10 to 60% of itself, and typically moves a centre by 0.1 eV, or by 0.3 for an early metal's d and 0.7 for a metal's p."}, "notes": ["Our DFT code projects the states on free atoms' orbitals, made orthogonal by Löwdin's method, and our own script averages over energy, so counts and shares are approximate.", "A shell's centre is the mean energy of the middle 80% of its filled states, over all its element's atoms, and its marks are the means around their 10% and 90% points. Its count includes its share of the bonds, so a formally empty shell has one too.", "Energies are from the Fermi level, and states are counted down to −12 eV, or −17 for Al 3p. A shell may have gaps between its marks, so its centre is a mean and needn't be a level. Weight in a distant band can pull a mark far out, and the centre too.", "Densities of states are of both spins, and are converged to about 5%, except beside narrow peaks and in dips. Those at the Fermi level are averaged over about 0.1 eV, so beside a steep edge they take in its tail.", "The rest of the states lies in shells that aren't named, such as most elements' outer s, or in no orbital, as between the atoms. Most metals' empty p shells aren't projected on, so their neighbours' counts and shares take in part of that weight.", "The empty d shell of Ca is projected on for the shares, and not for the counts.", "The d shell of Ca is wide enough to take in part of the neighbours' states, so its weight at the Fermi level can be too high."], "values": {"filled_shells": {"Rh 4d": {"electrons_per_atom": 8.7, "centre_eV": -2.57, "lower_mark_eV": -4.1, "upper_mark_eV": -1.3}, "Al 3p": {"electrons_per_atom": 2.3, "centre_eV": -2.83, "lower_mark_eV": -6.0, "upper_mark_eV": -0.5}}, "states_at_the_fermi_level_per_eV_per_atom": 0.41, "mean_states_per_eV_per_atom_in_ranges_from_the_fermi_level": {"−1.5 to 0 eV": 0.51, "−0.3 to 0 eV": 0.43, "0 to 0.3 eV": 0.41, "0 to 1.5 eV": 0.46}, "shares_at_the_fermi_level_percent": {"Al 3p": 41, "Rh 4d": 22, "Ca 3d": 20, "the rest": 18}, "states_at_the_fermi_level_per_eV_per_atom_of_its_element": {"Ca 3d": 0.28, "Rh 4d": 0.32, "Al 3p": 0.4}}, "structure": {"cell": {"a": 10.71, "b": 3.992, "c": 7.309, "beta": 117.28}, "sites": [["Ca", "4i", 0.3597, 0, 0.2292], ["Rh", "4i", 0.3726, 0, 0.7904], ["Al", "2a", 0, 0, 0], ["Al", "4i", 0.1524, 0, 0.4373]], "relaxed_in": "r²SCAN", "starting_structure": "a calculated one from the Open Quantum Materials Database"}, "ground_state": {"method": "r²SCAN", "program": "our DFT code", "energy_above_hull_meV_per_atom": 16, "magnetic_order": "none"}, "notes_on_the_results": {"notes": ["Within 1.5 eV of the Fermi level the density of states, per eV and atom and averaged over about 0.1 eV, is highest (0.62) at −1.10 eV. Within 1.5 eV of the Fermi level it is lowest (0.36) at +0.70 eV."]}, "run_times": {"this_property": ["Our DFT code, r²SCAN single point with density of states, 2 runs (7 atoms, 10×10×10 k-mesh, 19×19×19 k-mesh for the density of states): 45 to 54 s each on 16 vCPUs (AMD EPYC).", "Of these, the runs added for the analysis of the shells (methods run: r²SCAN) used 14 vCPU-minutes.", "Of these, the runs added for the analysis of the Fermi level (methods run: r²SCAN) used 12 vCPU-minutes.", "A calculation may also rest on runs that weren't added for it."]}}